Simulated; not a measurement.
{"formula": "LaTi2Al20", "space_group": "Fd-3m", "property": "electric field gradients and quadrupole couplings", "method": {"name": "r²SCAN", "program": "dft", "known_error": "In our tests on 74 crystals, 83 quadrupole couplings of various elements lay typically 10% from the measured ones, and within 25% four times in five, though small ones can be far off."}, "notes": ["The gradients are for atoms at rest. Vzz is the tensor's principal value of largest size. A coupling is the size of eQVzz/h, for the isotope's tabulated quadrupole moment Q (Stone, IAEA, INDC(NDS)-0833, 2021). A site's number counts its element's sites in the structure's order."], "caution": "Some of these results are doubtful; see the notes after them.", "structure": {"origin_choice": 2, "cell": {"a": 14.653}, "sites": [["La", "8a", 0.125, 0.125, 0.125], ["Ti", "16d", 0.5, 0.5, 0.5], ["Al", "16c", 0, 0, 0], ["Al", "48f", 0.4873, 0.125, 0.125], ["Al", "96g", 0.0589, 0.0589, 0.3262]], "relaxed_in": "r²SCAN", "starting_structure": "a measured one from the Crystallography Open Database"}, "values": {"sites": {"La": {"Vzz_1e21_V_per_m2": 0.0}, "Ti": {"Vzz_1e21_V_per_m2": -2.73, "asymmetry": 0.0, "isotope": "49Ti", "quadrupole_coupling_size_MHz": 16.3, "highest_NQR_line_MHz": 3.5}, "Al1": {"Vzz_1e21_V_per_m2": -0.87, "asymmetry": 0.0, "Vzz_axis": "along ⟨111⟩ (towards a neighbouring La)", "isotope": "27Al", "quadrupole_coupling_size_MHz": 3.09, "highest_NQR_line_MHz": 0.928}, "Al2": {"Vzz_1e21_V_per_m2": -3.75, "asymmetry": 0.14, "Vzz_axis": "along ⟨110⟩ (towards a neighbouring Ti)", "isotope": "27Al", "quadrupole_coupling_size_MHz": 13.3, "highest_NQR_line_MHz": 3.97}, "Al3": {"Vzz_1e21_V_per_m2": 1.79, "asymmetry": 0.53, "Vzz_axis": "along ⟨110⟩", "isotope": "27Al", "quadrupole_coupling_size_MHz": 6.34, "highest_NQR_line_MHz": 1.81}}}, "ground_state": {"method": "r²SCAN", "program": "dft", "energy_above_hull_meV_per_atom": 0, "magnetic_order": "none"}, "notes_on_the_results": {"notes": ["At Al1, a coarser mesh of k-points changes the gradient by 22%.", "By Löwdin's projections, Al1's p orbital along the axis of Vzz holds 0.64 electrons, and the two across it 0.61 each on average; Al2's p orbital along the axis of Vzz holds 0.84 electrons, and the two across it 0.66 each on average; Al3's p orbital along the axis of Vzz holds 0.65 electrons, and the two across it 0.73 each on average. These counts move charge from anions to cations, so they compare only between sites with like neighbours, and to about 0.03 electron. In our tests an imbalance of under 0.2 electron followed the gradient poorly.", "At Ti, a coarser mesh of k-points may change the gradient by up to a quarter, or by 0.04 × 10²¹ V/m² where it is small."]}, "run_times": {"this_property": ["r²SCAN single point with electric field gradients, 2 runs (46 atoms): 9 s (4×4×4 k-mesh) and 10 s (5×5×5 k-mesh) on 16 vCPUs (AMD EPYC).", "r²SCAN single point (46 atoms, 5×5×5 k-mesh): 17 s on 16 vCPUs (AMD EPYC).", "Together these used 9.6 vCPU-minutes."]}}